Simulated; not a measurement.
{"formula": "Hg3CdS4", "space_group": "Pmn2_1", "property": "lattice thermal conductivity", "of": {"temperature_K": 300}, "method": {"name": "the phonons' Boltzmann equation with three-phonon, four-phonon and isotope scattering, and wave-like tunnelling between branches, on forces from r²SCAN+rVV10", "program": "The DFT code, phono3py 4.13 and FourPhonon 1.3, with our own scripts for the force constants", "known_error": "In our tests near 300 K, some in PBEsol, crystals that were too anharmonic for this method or had imaginary modes came out at 0.3 to 4 times the measured value."}, "notes": ["Hg and Cd are ordered here on sites with like surroundings, over which a real sample may mix them at random. The conductivity is the ordered model's. Scattering by disorder is left out, so the disordered alloy's may be several times lower, above all where it mixes unlike masses.", "An element's sites are numbered in the order in which the structure lists them.", "Wavevectors q are in the reciprocal axes of the conventional cell.", "The values leave out spin–orbit coupling."], "caution": "Some of these results are doubtful; see the notes after them.", "values": {"conductivity_W_per_m_K": null}, "structure": {"cell": {"a": 8.323, "b": 7.209, "c": 6.791}, "sites": [["Hg", "2a", 0, 0.1672, 0], ["Hg", "4b", 0.2497, 0.3333, 0.4999], ["Cd", "2a", 0, 0.8327, 0.4997], ["S", "2a", 0, 0.1641, 0.6231], ["S", "2a", 0, 0.8332, 0.1262], ["S", "4b", 0.2486, 0.6673, 0.6229]], "relaxed_in": "r²SCAN+rVV10", "starting_structure": "a calculated one from the Alexandria database"}, "ground_state": {"method": "r²SCAN+rVV10", "program": "dft", "energy_above_hull_meV_per_atom": 36, "magnetic_order": "none"}, "notes_on_the_results": {"notes": ["The conductivity isn't settled, since at 300 K the calculated widths of its phonons are on average 9.2% of their frequencies, and we trust this perturbation theory only up to 8%. Without four-phonon scattering, whose calculated rates are unsure once they are so high, the mean width would be 4.7%. The fitted force constants give no imaginary phonon.", "The solution itself came to 0.50 W/(m K), as a mean over directions. That and the figures below may be far off, and count as no values. In our tests, crystals that were too anharmonic mostly came out at 0.4 to 0.9 times their measured conductivities, but CuI at 4 times. The force constants were fitted to the forces in 86 randomly displaced supercells, without the long-range forces of Born charges, for which the crystal's gap in r²SCAN+rVV10 is too narrow.", "By direction, the solution came to 0.52 W/(m K) along a, 0.48 along b and 0.51 along c.", "The heat capacity is 1.52 MJ/(m³ K). In displacements as large as classical thermal motion's, the cubic forces are 27% of the harmonic ones. The strongest bonds set that figure, which says little of a loosely held atom. Over all the modes, most of which carry little heat, the phonons' widths are on average 9.2% of their frequencies, and would be 4.7% without four-phonon scattering. Four-phonon collisions make 40% of the scattering of those that carry the heat.", "Half of the heat is carried by phonons below 28 cm⁻¹, and nine tenths below 104, in a spectrum that reaches 295 and whose widest gap runs from 109 to 188. Half is carried by free paths of over 4.2 nm, in modes that hold 1.3% of the heat capacity. Half is carried by phonons that are faster than 1.2 km/s, and half by those that live longer than 3.0 ps. These medians follow whichever modes still carry the heat, so more scattering can raise them.", "By frequency, in steps of 25 cm⁻¹ from zero, the shares of the heat are 48, 13, 18, 9, 3, 0, 0, 0, 3 and 2%, with 3% above 250. By branch, counted from the lowest at each wavevector, the first 6 carry 20, 20, 2, 1, 3 and 1%, and the other 42 together 53%.", "These are the 8 modes with the largest shares of the heat on this mesh of 441 wavevectors, each with its number of equivalent wavevectors, its frequency, speed and lifetime, and their joint share: branch 2 at q = (1/7, 0, 0), ×2, 8 cm⁻¹, 1.3 km/s, 69 ps, 3.0%; branch 1 at q = (1/7, 0, 1/9), ×4, 10 cm⁻¹, 1.2 km/s, 43 ps, 2.9%; branch 2 at q = (0, 1/7, 1/9), ×4, 13 cm⁻¹, 1.3 km/s, 32 ps, 2.7%; branch 5 at q = (0, 1/7, 0), ×2, 22 cm⁻¹, 3.0 km/s, 9.4 ps, 2.6%; branch 1 at q = (0, 1/7, 0), ×2, 9 cm⁻¹, 1.2 km/s, 50 ps, 2.4%; branch 2 at q = (1/7, 0, 1/9), ×4, 12 cm⁻¹, 1.4 km/s, 26 ps, 2.2%; branch 2 at q = (0, 1/7, 0), ×2, 9 cm⁻¹, 1.2 km/s, 44 ps, 2.1%; branch 1 at q = (1/7, 0, 0), ×2, 6 cm⁻¹, 1.2 km/s, 59 ps, 2.0%. The modes nearest Γ also stand for the longer waves that the mesh misses, so their shares, and those of the lowest frequencies, depend on the mesh. The four-phonon rates are sampled at random, so the lifetime and share of a mode that is scattered mostly that way can be far off.", "It would be 88% higher without four-phonon scattering, the same with one isotope of each element, and 1% lower by relaxation times, which treat every collision as resisting the flow. The rise without four-phonon scattering is more than those collisions' share suggests, partly since it rests on modes with little other scattering, which are sampled coarsely. Tunnelling between modes gives 36% of it, or 0.18 W/(m K), which is left out of the shares of the heat above. Our own correction for the longest sound waves, which phono3py's mesh samples poorly, gives 9% of the conductivity. In grains of 100 nm, whose walls scatter every phonon, it is 0.45 W/(m K), or 90% as much. That includes 0.18 W/(m K) of tunnelling, which was calculated again with the walls' scattering added to the modes' widths. Of the heat in those grains, tunnelling aside, half is carried below 37 cm⁻¹ and nine tenths below 199, and the lowest three branches carry 35%. With tunnelling, the conductivity within such a grain is 0.47 W/(m K) along a, 0.42 along b and 0.46 along c. Tunnelling isn't calculated again for the mean values without four-phonon scattering and with one isotope of each element, but is held at 0.18 W/(m K).", "By the fitted force constants, the lowest optical mode at Γ is 18 cm⁻¹, moving the atoms mostly along a, with 91% of its kinetic energy on Hg (85% on Hg2); and the lowest mode of the waves that double the cell, at q = (1/2, 0, 1/2), is 16 cm⁻¹, with 93% of its kinetic energy on Hg (53% on Hg2 and 40% on Hg1). Under 40 cm⁻¹ the fit can be off by tens of cm⁻¹, and can hide a weak instability. A mode can be low because its atoms are heavy, so these shares needn't show which atom is held most loosely.", "At 300 K its phonons are strongly damped. Heat then also shifts their frequencies, which is left out, and can change the value by a third or more.", "A separate calculation of its harmonic spectrum, by frozen waves, found no imaginary mode at its own wavevectors.", "The remaining notes are on the crystal's structure and ground state.", "In r²SCAN+rVV10, a gap as narrow as this crystal's is often half the real one, or less."]}, "run_times": {"this_property": ["Drawing of randomly displaced supercells: 3 s on 4 vCPUs (Intel Xeon).", "r²SCAN+rVV10 single point, 90 runs: from 22 s (48 atoms, 18 k-points) to 1.9 min (80 atoms, 36 k-points) on 16 vCPUs, summing to 71 min.", "phono3py and FourPhonon, phonon Boltzmann transport with three-phonon scattering and randomly sampled four-phonon processes, after a fit of force constants to given forces (16 atoms, 441 three-phonon q-points): 4.4 min on 16 vCPUs (AMD EPYC).", "Together these used 20 vCPU-hours."]}}